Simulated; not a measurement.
{"formula": "Ca3Au9Ga2", "space_group": "Pnnm", "property": "Mössbauer parameters", "of": {"nucleus": "197Au"}, "method": {"name": "r²SCAN", "program": "dft", "known_error": "Those of linear gold(I) were 11 to 38% too small, and those of square-planar gold(III) up to 1.9 mm/s off, most of all where the measured one is near zero."}, "notes": ["Spin–orbit coupling is left out, which can move the gradients at and beside Au. In our tests it moved some heavy elements' by next to nothing, and Bi's in Bi₂Se₃ by over half.", "The line was fitted to shifts from −1.47 to +2.45 mm/s, so one outside that range may be further off."], "values": {"sites": {"Au1": {"isomer_shift_mm_per_s": null, "quadrupole_splitting_mm_per_s": -1.73, "Vzz_1e21_V_per_m2": -14.8, "asymmetry": 0.79, "Vzz_axis": "at 29° to its shortest bond (to Au)"}, "Au2": {"isomer_shift_mm_per_s": null, "quadrupole_splitting_mm_per_s": 2.42, "Vzz_1e21_V_per_m2": 22.0, "asymmetry": 0.48, "Vzz_axis": "at 61° to its shortest bond (to Ga)"}, "Au3": {"isomer_shift_mm_per_s": null, "quadrupole_splitting_mm_per_s": 2.29, "Vzz_1e21_V_per_m2": 20.1, "asymmetry": 0.68, "Vzz_axis": "at 76° to its shortest bond (to Ga)"}, "Au4": {"isomer_shift_mm_per_s": null, "quadrupole_splitting_mm_per_s": 1.62, "Vzz_1e21_V_per_m2": 15.0, "asymmetry": 0.33, "Vzz_axis": "at 51° to its shortest bond (to Ga)"}, "Au5": {"isomer_shift_mm_per_s": null, "quadrupole_splitting_mm_per_s": -2.07, "Vzz_1e21_V_per_m2": -19.5, "asymmetry": 0.04, "Vzz_axis": "at 24° to its shortest bond (to Ga)"}}}, "structure": {"cell": {"a": 9.463, "b": 13.539, "c": 4.468}, "sites": [["Ca", "2a", 0, 0, 0], ["Ca", "4g", 0.0064, 0.3182, 0], ["Au", "2d", 0, 0.5, 0.5], ["Au", "4g", 0.2278, 0.5025, 0], ["Au", "4g", 0.2681, 0.1325, 0], ["Au", "4g", 0.2777, 0.8674, 0], ["Au", "4g", 0.3958, 0.3294, 0], ["Ga", "4g", 0.3421, 0.6835, 0]], "relaxed_in": "r²SCAN", "starting_structure": "a guess, made by putting other elements into another crystal's structure, and relaxing or resizing it with learned potentials"}, "ground_state": {"method": "r²SCAN", "program": "dft", "energy_above_hull_meV_per_atom": 5, "magnetic_order": "none"}, "notes_on_the_results": {"notes": ["The parameters are for atoms at rest. Velocities are for the γ ray of 77.3 keV. The splitting has the sign of eQVzz, for the ground level's tabulated quadrupole moment Q of +547 mb (Stone, IAEA, INDC(NDS)-0833, 2021). A site's number counts its element's sites in the structure's order.", "At Au1 the isomer shift comes out as +2.36 mm/s.", "At Au2 the isomer shift comes out as +2.27 mm/s.", "At Au3 the isomer shift comes out as +3.89 mm/s.", "At Au4 the isomer shift comes out as +3.64 mm/s.", "At Au5 the isomer shift comes out as +3.62 mm/s.", "By Löwdin's projections in the DFT code, Au2's d orbitals hold 9.72 electrons, and dxy + dx²−y² − (dxz + dyz)/2 − dz² is −0.03, with z along the axis of Vzz; Au3's d orbitals hold 9.67 electrons, and dxy + dx²−y² − (dxz + dyz)/2 − dz² is −0.04, with z along the axis of Vzz; Au5's d orbitals hold 9.70 electrons, and dxy + dx²−y² − (dxz + dyz)/2 − dz² is +0.05, with z along the axis of Vzz. These counts move charge from anions to cations, so they compare only between sites with like neighbours, and to about 0.03 electron. A positive imbalance makes Vzz more positive, but uneven p orbitals, which aren't counted, often outweigh it.", "The isomer shift is against a source in Pt, from the density at the nucleus by a straight line that is fitted to the measured shifts of 12 sites. It misses those by nearly a fifth of their range, so the shift isn't given as a value."]}, "run_times": {"this_property": ["r²SCAN single point with electric field gradients (28 atoms, 192 k-points): 5.7 min on 4 vCPUs (Intel Xeon).", "r²SCAN single point with electric field gradients on a coarser k-mesh as a check (28 atoms, 135 k-points): 2.6 min on 4 vCPUs (Intel Xeon).", "r²SCAN single point (28 atoms, 162 k-points): 85 s on 16 vCPUs (Intel Xeon).", "Together these used 56 vCPU-minutes."]}}